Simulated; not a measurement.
{"formula": "Ga7Sn6", "space_group": "R-3m", "property": "Mössbauer parameters", "of": {"nucleus": "119Sn"}, "method": {"name": "r²SCAN", "program": "dft", "known_error": "In our tests its isomer shifts missed 27 measured ones by 0.12 mm/s on average, and its splittings were typically a quarter off, and too large for tin(II)."}, "notes": ["The parameters are for atoms at rest. Velocities are for the γ ray of 23.87 keV. The splitting has the sign of eQVzz, for the excited level's tabulated quadrupole moment Q of −132 mb (Stone, IAEA, INDC(NDS)-0833, 2021). A site's number counts its element's sites in the structure's order.", "The isomer shift is against CaSnO₃ or SnO₂, from the density at the nucleus by a straight line that is fitted to the measured shifts of 27 sites. How well it ranks similar crystals hasn't been tested.", "Spin–orbit coupling is left out, which can move the gradients at and beside Sn. In our tests it moved some heavy elements' by next to nothing, and Bi's in Bi₂Se₃ by over half.", "The remaining notes are on the crystal's structure and ground state.", "r²SCAN puts grey tin, the reference for Sn, about 0.1 eV per atom too far below white tin, the metal (against the real difference in Mehl et al., arXiv:2010.07168). So a metal's formation energy can be about 0.1 eV too high for each Sn atom, as our fit to measured intermetallics also finds, with a wide scatter. That changes its energy above the hull only where elemental Sn is a competing phase."], "caution": "The crystal's structure or ground state is in some doubt; see the notes after the results.", "values": {"sites": {"Sn1": {"isomer_shift_mm_per_s": 2.86, "quadrupole_splitting_mm_per_s": 0.58, "Vzz_1e21_V_per_m2": -6.99, "asymmetry": 0, "Vzz_axis": "along c"}, "Sn2": {"isomer_shift_mm_per_s": 2.84, "quadrupole_splitting_mm_per_s": 0.44, "Vzz_1e21_V_per_m2": -5.34, "asymmetry": 0, "Vzz_axis": "along c"}, "Sn3": {"isomer_shift_mm_per_s": 2.8, "quadrupole_splitting_mm_per_s": 0.04, "Vzz_1e21_V_per_m2": -0.53, "asymmetry": 0, "Vzz_axis": "along c (towards a neighbouring Sn)"}}, "mean_isomer_shift_mm_per_s": 2.84}, "structure": {"cell": {"a": 5.79, "c": 30.578}, "sites": [["Ga", "3a", 0, 0, 0], ["Ga", "18h", 0.1724, 0.8276, 0.748], ["Sn", "6c", 0, 0, 0.1717], ["Sn", "6c", 0, 0, 0.3295], ["Sn", "6c", 0, 0, 0.4478]], "relaxed_in": "r²SCAN", "starting_structure": "a calculated one from the Alexandria database"}, "ground_state": {"method": "r²SCAN", "program": "dft", "energy_above_hull_meV_per_atom": 205, "magnetic_order": "none"}, "notes_on_the_results": {"notes": ["At Sn3, a coarser mesh of k-points changes the quadrupole splitting by 0.01 mm/s.", "By Löwdin's projections, Sn1's valence shell holds 1.59 s and 2.19 p electrons, of which the p orbital along the axis of Vzz holds 0.74 electrons, and the two across it 0.72 each on average; Sn2's valence shell holds 1.59 s and 2.21 p electrons, of which the p orbital along the axis of Vzz holds 0.77 electrons, and the two across it 0.72 each on average; Sn3's valence shell holds 1.57 s and 2.22 p electrons, of which the p orbital along the axis of Vzz holds 0.78 electrons, and the two across it 0.72 each on average. These counts move charge from anions to cations, so they compare only between sites with like neighbours, and to about 0.03 electron. In our tests an imbalance of under 0.2 electron followed the gradient poorly. In a few test crystals an s electron was worth about +3.6 mm/s of shift, and a p electron −0.4.", "The remaining notes are on the crystal's structure and ground state.", "The crystal's relaxation moved far from the starting structure."]}, "run_times": {"this_property": ["r²SCAN single point with electric field gradients, 2 runs (13 atoms): 8 s (392 k-points) and 11 s (784 k-points) on 16 vCPUs (AMD EPYC).", "r²SCAN single point (13 atoms, 392 k-points): 11 s on 16 vCPUs (AMD EPYC).", "Together these used 8.0 vCPU-minutes."]}}